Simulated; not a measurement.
{"formula": "Sc6PtAs2S3", "space_group": "C2/m", "property": "Bader charges", "method": {"name": "r²SCAN, with Bader's analysis of the density", "program": "our DFT code", "known_error": "In our tests on over 100 crystals, our DFT code's and VASP's mean charges of an element differed by 0.01 e in the median, and by about 0.3 e at most, in perchlorates, where our DFT code's match a calculation with all the electrons."}, "notes": ["A Bader charge is not an oxidation state: in a salt it's usually smaller, and in an alloy it also counts how the atoms share the space.", "Our own script averages the atoms' charges, and gives any maximum of the density on a bond between two like atoms of a non-metal or metalloid to those atoms.", "Electrons between the atoms, as in an electride, count as an atom's unless the density has a maximum there.", "The values leave out spin–orbit coupling."], "values": {"mean_charges_e": {"Sc": 1.67, "Pt": -1.94, "As": -1.75, "S": -1.53}, "mean_basin_volumes_Å3": {"Sc": 10.8, "Pt": 30.3, "As": 28.7, "S": 25.8}}, "structure": {"cell": {"a": 16.596, "b": 3.752, "c": 7.62, "beta": 104.37}, "sites": [["Sc", "4i", 0.167, 0, 0.0795], ["Sc", "4i", 0.1679, 0, 0.5816], ["Sc", "4i", 0.4971, 0, 0.2484], ["Pt", "2a", 0, 0, 0], ["As", "4i", 0.3349, 0, 0.6695], ["S", "2c", 0, 0, 0.5], ["S", "4i", 0.3303, 0, 0.1689]], "relaxed_in": "r²SCAN", "starting_structure": "a calculated one from the Alexandria database"}, "ground_state": {"method": "r²SCAN", "program": "our DFT code", "energy_above_hull_meV_per_atom": 66, "magnetic_order": "none"}, "run_times": {"this_property": ["Our DFT code, r²SCAN single point with Bader charges (12 atoms, 450 k-points): 21 s on 16 vCPUs (AMD EPYC)."]}}